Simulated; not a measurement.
{"film": "amorphous In–Ga–Zn oxide (In:Ga:Zn = 4:2:3)", "defect": "one Cl in place of an O", "method": "Plane-wave PAW DFT in our DFT code, at the one k-point (¼, ¼, ¼) and at the film's own fixed lattice. r²SCAN found the structures, with the middle of a smooth cutoff at 330 eV in the searches and then at 540 eV. HSE06, DD-PBE0 and HISS are single points at those structures, at 510 eV. DD-PBE0 has 1/ε∞ = 0.267 of exact exchange, by the film's calculated ε∞, and HISS is a double range-separated hybrid. An even number of electrons was relaxed without spin, and then tested for a lower magnetic state in r²SCAN, but not in the hybrids. \"HSE06, relaxed\" is no single point, but has each structure converged again in HSE06. At each charge DFT relaxed starting structures about the site. Where a first round of those gave a form of the wanted sort, with an even number of electrons, a learned potential proposed more. The lowest form of that sort was taken, which needn't be the lowest in the cell. Where hops were searched, it then settled, step by step, into any lower minimum that it reaches with its charge kept, either over less than 0.2 eV or, if that minimum is no hop away, by a way no higher than its lowest hop. The film wasn't annealed about it. At +1 it's the ion Cl⁻ at the chosen O's site, or within 2.5 Å of it. At −1, r²SCAN searched for a form that traps two further electrons on metals, of which one lies within 4.2 Å of that site or of the ion. Where there is none, or the level (+1/−1) lies over the conduction edge, it's a shallow donor as far as this search shows, and any such trap is at most metastable. Its starts had the ion at or beside its site, so that form and level are for an ion that has had no time to diffuse away. Parting into a neutral vacancy and a distant ion is often lower, and is estimated apart, where both were calculated. That adds the vacancy's formation energy to that of the added ion that is its cell's lowest in r²SCAN, with no interaction or barrier. Charge 0 wasn't searched, since all three traps of one electron that we tested gave it to the band in a larger cell. A formation energy has the Fermi level at the same method's conduction edge, counts Cl from ½Cl₂ and O from ½O₂ at rest, and has Kumagai and Oba's correction for a charge's images. A level (q/q′) is the Fermi level at which those charges' lowest forms tie. Unless they say otherwise, levels are counted from the same method's conduction edge in the perfect cell, with its atoms at rest, so a positive one is in the band. The valence edge is that cell's highest filled level, and a level under it means that the holes would rather be in the band. Two charges' forms may lie at different places, and what is calculated from both then includes the energy of that move. A site that has no such form, as one that traps nothing, has no value. Two sites that lead to one form count once. Each quantity is over the sites that have it in all the methods shown, if there are at least four, and a method that lacks over a fifth of its sites isn't shown. Any groups are by the metals about the defect's anion, or for a level or a filling about the O that was taken out.", "film's_making": "The film is modelled by 6 cubic, periodic and stoichiometric cells of 168 atoms, with no surface and no hydrogen of their own. A learned potential cooled each from a melt, at 10 K/ps from 1,900 to 700 K, at no pressure. 2 more of this film's cells were dropped for beginning to crystallise. r²SCAN relaxed the cells to zero pressure, though a cube keeps a shear stress of about 1 GPa, and aged them: it put a vacancy (neutral, and +2) or a proton at each O, or a hydride beside each metal atom, relaxed, undid that and relaxed again, and kept any form that was over 0.04 eV lower with no O–O or metal–metal bond. A wider search can still find lower ones. A sputtered or ALD film isn't made so, and its structure may differ.", "known_errors": {"levels": "At 30 sites of ten such defects in three compositions, r²SCAN's search was repeated with up to twice the starts and other random shakes. Of their 55 forms, 51 kept their energy within 0.05 eV. The other four differed by 0.3 to 0.5 eV (20 to 35% of r²SCAN's mean gap), two each way, so a search can miss a lower form. The two that fell were among the five traps beside F or Cl, so the level (+1/−1) may well be too high, there by 0.15 eV. In cells four times as large, relaxed again in r²SCAN at the lower cutoff and with no new search, 55 formation energies moved by 0.13 eV, and 39 levels by 0.12 (root mean squares; both about 9% of that gap). Those of charged added O, of two holes and of two trapped electrons moved by up to 0.5. At the same structures, 16 r²SCAN levels differed in VASP by 0.04 eV, and 47 formation energies by 0.08 (root mean squares; 3 and 6% of that gap). At 15 sites this defect's formation energy at +1 was higher there, by 0.13 eV (9%) on average, for a reason that we haven't traced. From each method's conduction edge, 27 two-electron levels of added O, and of N, F or Cl in an O's place, lay on average 0.60 eV higher in r²SCAN than in the RPA with G₀W₀'s edge, and 0.42 higher in HSE06 (20 and 14% of G₀W₀'s gap). DD-PBE0's and HISS's differed from the RPA's by 2 and 4% of it (root mean squares)."}, "lab_check": {"levels": "No energy or level of this defect in an amorphous film was compared with a measurement, so those and their trends with composition are unchecked. In crystals, the enthalpies of making ZnCl₂, GaCl₃ and InCl₃ from their metals' oxides and Cl₂, with O₂ given off, were compared with measured ones, at 298 K and with r²SCAN's harmonic modes. HSE06's were 0.06 eV off for each Cl (a root mean square; 25% of these small enthalpies), within our bar of 0.2 eV, r²SCAN's 28%, DD-PBE0's 24% and HISS's 9%. HSE06's changes between metals were off by 12% of the measured changes, within our bar of 50%. None has dispersion, which would lower these open crystals, so errors may cancel there. HSE06's gap of amorphous InGaZnO₄ is 21% under measured ones, and DD-PBE0's and HISS's are 8 to 9% over."}, "density_g/cm³": 6.04, "sites": "6 in 6 cells, each an O that was chosen at random, apart from its cell's others", "of_which_are_in_a_lower_form_of_their_cell,_to_which_the_defect_led,_and_needn't_be_typical": 1, "of_which_had_their_hops_searched,_and_so_could_settle_lower": 5, "mean_gap_eV": {"r²SCAN": 1.14, "HSE06": 2.23, "DD-PBE0": 3.09, "HISS": 3.16, "HSE06, relaxed": 2.28}, "sites_with_a_form_from_r²SCAN's_search,_by_charge": {"+1": 6, "−1": 6}, "sites_with_both_even_charges,_by_the_stablest_at_the_conduction_edge": {"r²SCAN": {"+1": 6}, "HSE06": {"+1": 6}, "DD-PBE0": {"+1": 6}, "HISS": {"+1": 6}, "HSE06, relaxed": {"+1": 6}}, "the level (+1/−1) from the conduction edge, in eV": {"sites": 6, "mean": {"r²SCAN": 1.1, "HSE06": 0.92, "DD-PBE0": 0.56, "HISS": 0.65, "HSE06, relaxed": 0.87}, "standard_deviation": {"r²SCAN": 0.15, "HSE06": 0.13, "DD-PBE0": 0.12, "HISS": 0.08, "HSE06, relaxed": 0.13}, "least": {"r²SCAN": 0.93, "HSE06": 0.73, "DD-PBE0": 0.39, "HISS": 0.49, "HSE06, relaxed": 0.7}, "most": {"r²SCAN": 1.35, "HSE06": 1.12, "DD-PBE0": 0.75, "HISS": 0.72, "HSE06, relaxed": 1.09}, "note": "At 6 of the 6 the trap is shallow in r²SCAN, and a larger cell may not hold it."}, "the formation energy at charge +1, in eV": {"sites": 6, "mean": {"r²SCAN": 1.37, "HSE06": 1.63, "DD-PBE0": 1.97, "HISS": 1.99, "HSE06, relaxed": 1.67}, "standard_deviation": {"r²SCAN": 0.58, "HSE06": 0.62, "DD-PBE0": 0.63, "HISS": 0.73, "HSE06, relaxed": 0.62}, "least": {"r²SCAN": 0.72, "HSE06": 0.82, "DD-PBE0": 1.13, "HISS": 0.87, "HSE06, relaxed": 0.87}, "most": {"r²SCAN": 2.08, "HSE06": 2.34, "DD-PBE0": 2.68, "HISS": 2.75, "HSE06, relaxed": 2.37}}, "the formation energy at charge −1, in eV": {"sites": 6, "mean": {"r²SCAN": 3.57, "HSE06": 3.46, "DD-PBE0": 3.1, "HISS": 3.29, "HSE06, relaxed": 3.41}, "standard_deviation": {"r²SCAN": 0.76, "HSE06": 0.77, "DD-PBE0": 0.77, "HISS": 0.8, "HSE06, relaxed": 0.78}, "least": {"r²SCAN": 2.74, "HSE06": 2.59, "DD-PBE0": 2.24, "HISS": 2.23, "HSE06, relaxed": 2.54}, "most": {"r²SCAN": 4.78, "HSE06": 4.58, "DD-PBE0": 4.18, "HISS": 4.17, "HSE06, relaxed": 4.54}, "note": "At 6 of the 6 the trap is shallow in r²SCAN, and a larger cell may not hold it."}, "the Fermi level at which the ion at charge +1 would take two electrons and part into a neutral vacancy and a distant ion, from the conduction edge, in eV": {"sites": 5, "mean": {"r²SCAN": 0.72, "HSE06": 0.53, "DD-PBE0": 0.18, "HISS": 0.27, "HSE06, relaxed": 0.49}, "standard_deviation": {"r²SCAN": 0.21, "HSE06": 0.17, "DD-PBE0": 0.16, "HISS": 0.13, "HSE06, relaxed": 0.18}, "least": {"r²SCAN": 0.43, "HSE06": 0.28, "DD-PBE0": -0.07, "HISS": 0.07, "HSE06, relaxed": 0.22}, "most": {"r²SCAN": 0.98, "HSE06": 0.73, "DD-PBE0": 0.37, "HISS": 0.41, "HSE06, relaxed": 0.7}, "note": "At 2 of the 5 the vacancy is shallow in r²SCAN."}, "the energy of filling the same site's vacancy from ½Cl₂, from charge 0 to +1, with electrons at the conduction edge, in eV": {"sites": 5, "mean": {"r²SCAN": -2.11, "HSE06": -1.63, "DD-PBE0": -1.34, "HISS": -1.69, "HSE06, relaxed": -1.58}, "standard_deviation": {"r²SCAN": 0.23, "HSE06": 0.2, "DD-PBE0": 0.19, "HISS": 0.23, "HSE06, relaxed": 0.2}, "least": {"r²SCAN": -2.31, "HSE06": -1.85, "DD-PBE0": -1.56, "HISS": -1.96, "HSE06, relaxed": -1.77}, "most": {"r²SCAN": -1.75, "HSE06": -1.3, "DD-PBE0": -1.03, "HISS": -1.39, "HSE06, relaxed": -1.24}}, "the energy of filling the same site's vacancy from ½Cl₂, from charge +2 to +1, with electrons at the conduction edge, in eV": {"sites": 5, "mean": {"r²SCAN": -1.48, "HSE06": -1.37, "DD-PBE0": -1.79, "HISS": -2.01, "HSE06, relaxed": -1.4}, "standard_deviation": {"r²SCAN": 0.49, "HSE06": 0.51, "DD-PBE0": 0.52, "HISS": 0.58, "HSE06, relaxed": 0.51}, "least": {"r²SCAN": -2.19, "HSE06": -2.12, "DD-PBE0": -2.55, "HISS": -2.86, "HSE06, relaxed": -2.14}, "most": {"r²SCAN": -0.86, "HSE06": -0.72, "DD-PBE0": -1.13, "HISS": -1.27, "HSE06, relaxed": -0.74}}}